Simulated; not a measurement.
{"what": "The least recoil energy that knocks H off a surface, as in sputtering and in the ion step of plasma atomic layer etching", "surface": "bare Si(100), with buckled dimers (p(2×2)), then modified (added HF: 6 in the cell, or 5.1 per nm²)", "kick": "It's given to the H atom, along the outward normal.", "series": "Other records change the material, its ending, the modifier, its coverage, the kicked atoms or the angle.", "method": "Born–Oppenheimer molecular dynamics in plane-wave PAW DFT, with r²SCAN in VASP, a cutoff of 400 eV and no dipole correction. It has a shifted 2×2 mesh, Gaussian smearing of 0.08 eV, whose free energy it follows, and the PAW files F, H and Si.", "search": "The kicked atoms are given one common velocity, and the rest start still, at 0 K. Velocity Verlet moves them on VASP's forces, with no thermostat and a time step that keeps each move under about 0.1 Å. As bonds stretch, the electrons are solved again from spin-polarised starts, and a lower state is taken. A trial near the threshold then goes back to about where that state became the lower. The energy that it still gains is added to the outward motion of the kicked atoms and their ligands. A trial ends once the leading atom has turned back, or has come clear, with whatever it carries, by 2.5 Å more than the covalent radii's sum and at least 4 Å, or by 0.8 Å less once it's over the whole slab and pulled by under 0.2 eV/Å. One that does neither in 1.6 ps or 700 steps, or that nears the slab's next image, counts as not leaving. One that is clear counts as leaving if it has energy to spare. That is its kinetic energy along the normal, less the binding that remains and the numerical drift of the total energy, of which a hot molecule, or one with atoms that weren't kicked, is charged only its rise's share. The binding comes from the slab and the fragment calculated apart, each neutral and as it stands. Kicks are tried until one that takes it off and one that doesn't lie within 6%. That assumes that a stronger kick never does less, which can fail where the atom runs into others or can take them with it. Where that seemed likely, a weaker kick was tried too.", "limits": "This is one site and one direction, and counts only the first flight. What leaves is taken to be neutral, and the electrons stay in their lowest state that was found. Their total spin is free to change, which a real flight may be too quick for, and would then cost more. There are no vibrations, which would spread the threshold, and no spin–orbit coupling, which would lower it for a heavy open-shell atom. It isn't the ion energy at which sputtering begins, since an ion passes on only part of its energy, and that has to be turned outwards.", "check_against_measurements": "Three thresholds in r²SCAN were checked against electron-beam damage. A threshold's largest part is the energy to free an atom, which was checked by 24 elements' cohesive energies, without zero-point or spin–orbit terms. In r²SCAN those are a mean of 0.36 eV (6%) off, and the differences between elements 0.51 eV (25%), of which 94% have the right sign. The three thresholds meet the marks that were set beforehand, but those differences miss theirs, of 20%, so a comparison between elemental solids is rough. Its bonds to other elements weren't checked.", "slab": "F₆H₂₂Si₅₆, over 118 Å². The slab was cut from the bulk crystal, with 7 atomic layers and an H-capped back. The lowest 2 layers and their H are held. Of the surface before its modification: The p(2×2) buckling stands in for the real face's closely related c(4×2). The modified layer is the lowest, in r²SCAN+rVV10 in our DFT code, of those that learned potentials proposed after 9,414 trial structures. A plasma leaves a layer that is less ordered, and often thicker. Its lattice is r²SCAN+rVV10's, from our DFT code. Its free atoms were relaxed in r²SCAN in VASP, to a largest force of 0.03 eV/Å.", "threshold_in_r²SCAN": {"eV": 3.61, "between_eV": [3.514, 3.707], "found": "as the middle of those two kicks, to within 2.7%", "the_H_leaves_just_above_it_as": "H", "ratio_to_the_frozen_removal_energy": 1.03}, "the_kicked_atoms": {"about": "In r²SCAN, before the kick. Bonds are judged by distance, up to 1.25 times the covalent radii's sum, but none is counted between a compound's cations, and only one for an H on a non-metal. Bader's charges scatter by about 0.1 e between like atoms, and divide a bond between the host's own atoms unreliably.", "kicked_mass_Da": 1.0, "depth_of_the_H_under_the_highest_atom_Å": 0.0, "bonds_to_the_rest_Å": {"H–Si": [1.48]}, "Bader_charges_e": {"the_kicked_H": -0.59, "mean_of_the_atoms_that_hold_it": {"Si": 0.69}}, "the_slab's_gap_on_these_k_points_eV": 1.72}, "frozen_removal_energy": {"about": "The energy to take the kicked atoms far away with every atom frozen, theirs and the slab's, as single points on the r²SCAN structure. The slab and the free atoms are each neutral, and each the lowest that a few starting spins led to. The other methods start from r²SCAN's electronic states, and only rVV10 has long-range dispersion. Nothing relaxes, so it's more than a desorption energy.", "eV": {"r²SCAN": 3.51, "r²SCAN+rVV10": 3.52, "PBEsol": 3.51, "RPBE": 3.34, "HSE06": 3.49}, "the_methods": "agree that it costs energy", "spread_eV": 0.19, "spread_%_of_r²SCAN's": 5.3, "moments_in_r²SCAN_μB": {"free H": 1, "the slab that is left": 1.0}}, "trials_in_r²SCAN": [{"kick_eV": 3.514, "outcome": "the H turned back", "after_fs": 39, "steps_calculated": 38, "highest_rise_Å": 2.12, "gained_by_changes_of_spin_state_eV": 0.01, "drift_of_the_total_energy_%_of_the_kick": -0.2}, {"kick_eV": 3.707, "outcome": "H leaves", "after_fs": 20, "steps_calculated": 27, "highest_rise_Å": 2.29, "kinetic_energy_along_the_normal_eV": 0.17, "binding_that_remains_eV": 0.08, "spare_eV": 0.09, "gained_by_changes_of_spin_state_eV": 0.01, "drift_of_the_total_energy_%_of_the_kick": -0.1}, {"kick_eV": 5.213, "outcome": "H leaves", "after_fs": 10, "steps_calculated": 25, "highest_rise_Å": 2.22, "kinetic_energy_along_the_normal_eV": 1.74, "binding_that_remains_eV": 0.09, "spare_eV": 1.65, "gained_by_changes_of_spin_state_eV": 0.02, "drift_of_the_total_energy_%_of_the_kick": 0.0}], "the_slowest_flight_that_left": {"about": "In r²SCAN, after the kick of 3.707 eV. The rise, the kinetic energy and the pull are along the normal, for the centre of mass of the kicked atoms with any ligands that hung on them, less any that have broken away. Their moment is that within the PAW spheres, which hold only part of it.", "columns": ["fs", "rise_Å", "kinetic_energy_eV", "the_cell's_potential_energy_eV", "pull_back_eV_per_Å", "moment_μB"], "rows": [[2.14, 0.53, 2.57, 1.14, 3.01, 0.0], [4.98, 1.05, 1.12, 2.55, 2.45, 0.0], [9.32, 1.56, 0.48, 3.15, 0.77, 0.33], [15.59, 2.05, 0.23, 3.4, 0.31, 0.36]], "hardest_pull_eV_per_Å": 3.01, "at_a_rise_of_Å": 0.53, "as_H_comes_clear": {"angle_from_the_normal_deg": 27, "kinetic_energy_of_its_sideways_motion_eV": 0.04, "kinetic_energy_of_the_slab_eV": 0.03, "largest_move_of_an_atom_of_the_slab_Å": 0.08}}, "least_energy_of_a_particle_that_could_give_the_kick": {"about": "By the kinematics of one elastic head-on collision, from the r²SCAN threshold. They hold only for one direct hit from behind the atom, as by an electron that has crossed a thin foil, and aren't thresholds for a plasma's ions.", "an_ion_eV": {"He": 5.62, "Ne": 19.9, "Ar": 37.6, "Kr": 76.9, "Xe": 119.0}, "an_electron_keV": 1.66}, "tests_of_the_method": {"The frozen removal energy in r²SCAN on a Γ-centred 3×3 mesh": {"eV": 3.51, "difference_eV": 0.0, "difference_%": 0.0}, "The frozen removal energy in r²SCAN with harder or semicore PAW files at 600 eV": {"eV": 3.51, "difference_eV": 0.0, "difference_%": -0.1}, "The whole search in PBEsol, on the slab relaxed in it at the same lattice": {"eV": 3.6, "difference_eV": -0.01, "difference_%": -0.2, "between_eV": [3.508, 3.701], "note": "The kicks that were tried don't resolve this difference."}, "The whole search in RPBE, on the slab relaxed in it at the same lattice": {"eV": 3.42, "difference_eV": -0.19, "difference_%": -5.4, "between_eV": [3.325, 3.508]}}, "structure": {"about": "In Å, with atoms counted from 0.", "cell": [[10.872, 0.0, 0.0], [0.0, 10.872, 0.0], [0.0, 0.0, 24.4]], "symbols": ["Si", "Si", "Si", "Si", "Si", "Si", "Si", "Si", "Si", "Si", "Si", "Si", "Si", "Si", "Si", "Si", "H", "H", "H", "H", "H", "H", "H", "H", "H", "H", "H", "H", "H", "H", "H", "H", "Si", "Si", "Si", "Si", "Si", "Si", "Si", "Si", "Si", "Si", "Si", "Si", "Si", "Si", "Si", "Si", "Si", "Si", "Si", "Si", "Si", "Si", "Si", "Si", "Si", "Si", "Si", "Si", "Si", "Si", "Si", "Si", "Si", "Si", "Si", "Si", "Si", "Si", "Si", "Si", "F", "H", "H", "F", "H", "H", "F", "H", "F", "F", "F", "H"], "positions": [[5.436, 5.436, 2.928], [8.154, 8.154, 2.928], [5.436, 0.0, 2.928], [8.154, 2.718, 2.928], [0.0, 5.436, 2.928], [2.718, 8.154, 2.928], [0.0, 0.0, 2.928], [2.718, 2.718, 2.928], [9.513, 6.795, 4.287], [1.359, 9.513, 4.287], [9.513, 1.359, 4.287], [1.359, 4.077, 4.287], [4.077, 6.795, 4.287], [6.795, 9.513, 4.287], [4.077, 1.359, 4.287], [6.795, 4.077, 4.287], [4.622, 4.638, 2.007], [6.25, 6.233, 2.007], [7.356, 7.339, 2.007], [8.951, 8.968, 2.007], [4.644, 10.056, 2.0], [6.227, 0.815, 2.0], [7.338, 1.927, 2.0], [8.969, 3.509, 2.0], [0.791, 6.251, 2.0], [10.08, 4.62, 2.0], [3.533, 8.945, 2.0], [1.903, 7.362, 2.0], [0.814, 0.798, 2.007], [10.057, 10.074, 2.007], [1.92, 1.904, 2.007], [3.515, 3.532, 2.007], [8.168, 5.434, 5.639], [0.02, 8.149, 5.647], [8.151, 0.016, 5.644], [10.851, 2.724, 5.644], [2.705, 5.438, 5.64], [5.431, 8.171, 5.639], [2.72, 10.855, 5.645], [5.439, 2.701, 5.644], [1.365, 6.792, 7.038], [4.078, 9.512, 7.037], [1.331, 1.333, 6.965], [4.05, 4.054, 6.963], [6.816, 6.819, 6.956], [9.54, 9.541, 6.968], [6.796, 1.358, 7.038], [9.507, 4.079, 7.037], [0.012, 5.425, 8.412], [2.757, 8.119, 8.417], [-0.007, 0.009, 8.375], [2.663, 2.68, 8.3], [5.434, 5.44, 8.235], [8.196, 8.196, 8.293], [5.44, 10.866, 8.419], [8.124, 2.745, 8.416], [4.159, 6.711, 9.728], [6.814, 9.433, 9.731], [4.069, 1.44, 9.708], [6.71, 4.151, 9.711], [9.443, 6.799, 9.706], [1.363, 9.508, 9.722], [9.53, 1.395, 9.746], [1.408, 4.043, 9.739], [3.229, 4.929, 10.94], [5.942, 7.622, 10.961], [2.843, -0.071, 10.996], [4.925, 3.251, 10.943], [7.636, 5.925, 10.936], [10.988, 7.986, 10.999], [7.99, 11.017, 11.0], [-0.146, 2.912, 11.08], [12.038, 6.903, 11.57], [5.614, 7.952, 12.37], [5.246, 2.93, 12.355], [8.588, 10.461, 12.368], [0.416, 2.303, 12.302], [-1.141, 3.938, 11.499], [6.882, 12.071, 11.518], [8.009, 5.559, 12.329], [3.881, -1.082, 11.697], [10.383, 8.622, 12.329], [2.109, 0.625, 12.235], [2.924, 5.25, 12.356]], "held_atoms": [0, 1, 2, 3, 4, 5, 6, 7, 8, 9, 10, 11, 12, 13, 14, 15, 16, 17, 18, 19, 20, 21, 22, 23, 24, 25, 26, 27, 28, 29, 30, 31], "kicked_atoms": [73], "direction_of_the_kick": [0, 0, 1], "moves_of_over_0.2_Å_by_the_end_of_the_trial_at_3.707_eV": {"H 73": [0.33, -0.34, 2.29]}}, "run_times": ["r²SCAN relaxation in VASP (84 atoms): 309 s on 32 vCPUs (Intel Xeon).", "single point in VASP (r²SCAN), 8 runs (83 to 84 atoms): 64 to 645 s each on 32 vCPUs (AMD EPYC, Intel Xeon).", "single points of a free atom or molecule in VASP, in several spin states (r²SCAN), 2 runs (1 atoms): 19 to 30 s each on 16 vCPUs (AMD EPYC, Intel Xeon).", "a leg of a r²SCAN trajectory in VASP, 3 runs (84 atoms): 1,485 to 2,341 s each on 32 vCPUs (AMD EPYC, Intel Xeon).", "PBEsol relaxation in VASP (84 atoms): 176 s on 32 vCPUs (AMD EPYC).", "a leg of a PBEsol trajectory in VASP, 2 runs (84 atoms): 1,021 to 2,072 s each on 32 vCPUs (AMD EPYC).", "single point in VASP (PBEsol) (83 atoms): 192 s on 32 vCPUs (AMD EPYC).", "single points of a free atom or molecule in VASP, in several spin states (PBEsol) (1 atoms): 11 s on 16 vCPUs (Intel Xeon).", "RPBE relaxation in VASP (84 atoms): 268 s on 32 vCPUs (AMD EPYC).", "a leg of a RPBE trajectory in VASP, 3 runs (84 atoms): 1,295 to 2,157 s each on 32 vCPUs (AMD EPYC, Intel Xeon).", "single point in VASP (RPBE), 2 runs (83 atoms): 154 to 165 s each on 32 vCPUs (AMD EPYC, Intel Xeon).", "single points of a free atom or molecule in VASP, in several spin states (RPBE) (1 atoms): 9 s on 16 vCPUs (Intel Xeon).", "single points in VASP (r²SCAN, r²SCAN+rVV10, PBEsol, RPBE), 2 runs (83 to 84 atoms): 125 to 444 s each on 32 vCPUs (AMD EPYC).", "single points of a free atom or molecule in VASP, in several spin states (r²SCAN, r²SCAN+rVV10, PBEsol, RPBE) (1 atoms): 44 s on 16 vCPUs (Intel Xeon).", "r²SCAN single point in VASP, with Bader's charges by critic2 (84 atoms): 84 s on 32 vCPUs (AMD EPYC).", "single points in VASP (r²SCAN, HSE06), 2 runs (83 to 84 atoms): 547 to 1,430 s each on 32 vCPUs (Intel Xeon).", "single points of a free atom or molecule in VASP, in several spin states (r²SCAN, HSE06) (1 atoms): 64 s on 16 vCPUs (AMD EPYC)."]}